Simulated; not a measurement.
{"formula": "TaPt6Cu", "space_group": "P4/mmm", "property": "electric field gradients and quadrupole couplings", "method": {"name": "r²SCAN", "program": "dft", "known_error": "These runs use's own PAW data, which differ from the ground state's."}, "notes": ["The gradients are for atoms at rest. Vzz is the tensor's principal value of largest size. A coupling is the size of eQVzz/h, for the isotope's tabulated quadrupole moment Q (Stone, IAEA, INDC(NDS)-0833, 2021). A site's number counts its element's sites in the structure's order.", "Spin–orbit coupling is left out, which can move the gradients at and beside Ta and Pt. In our tests it moved some heavy elements' by next to nothing, and Bi's in Bi₂Se₃ by over half."], "caution": "Some of these results are doubtful; see the notes after them.", "structure": {"cell": {"a": 3.944, "c": 7.721}, "sites": [["Ta", "1a", 0, 0, 0], ["Pt", "1c", 0.5, 0.5, 0], ["Pt", "1d", 0.5, 0.5, 0.5], ["Pt", "4i", 0, 0.5, 0.2499], ["Cu", "1b", 0, 0, 0.5]], "relaxed_in": "r²SCAN", "starting_structure": "a guess, made by putting other elements into another crystal's structure, and relaxing or resizing it with learned potentials"}, "values": {"sites": {"Ta": {"Vzz_1e21_V_per_m2": -3.19, "asymmetry": 0.0, "isotope": "181Ta", "quadrupole_coupling_size_MHz": 244, "highest_NQR_line_MHz": 52.4}, "Pt1": {"Vzz_1e21_V_per_m2": -8.27, "asymmetry": 0.0, "Vzz_axis": "along c"}, "Pt2": {"Vzz_1e21_V_per_m2": -0.31, "asymmetry": 0.0, "Vzz_axis": "along c"}, "Pt3": {"Vzz_1e21_V_per_m2": -5.41, "asymmetry": 0.43, "Vzz_axis": "at right angles to c"}, "Cu": {"Vzz_1e21_V_per_m2": 1.82, "asymmetry": 0.0, "isotope": "63Cu", "quadrupole_coupling_size_MHz": 9.67, "highest_NQR_line_MHz": 4.83}}}, "ground_state": {"method": "r²SCAN", "program": "dft", "energy_above_hull_meV_per_atom": 0, "magnetic_order": "none"}, "notes_on_the_results": {"notes": ["At Pt2, a coarser mesh of k-points changes the gradient by 11%.", "By Löwdin's projections in the DFT code, Pt1's d orbitals hold 8.92 electrons, and dxy + dx²−y² − (dxz + dyz)/2 − dz² is −0.04, with z along the axis of Vzz; Pt2's d orbitals hold 9.02 electrons, and dxy + dx²−y² − (dxz + dyz)/2 − dz² is +0.10, with z along the axis of Vzz; Pt3's d orbitals hold 8.95 electrons, and dxy + dx²−y² − (dxz + dyz)/2 − dz² is +0.03, with z along the axis of Vzz. These counts move charge from anions to cations, so they compare only between sites with like neighbours, and to about 0.03 electron. A positive imbalance makes Vzz more positive, but uneven p orbitals, which aren't counted, often outweigh it.", "The gradient at Pt1, Pt2 and Pt3 is what is left of large parts that cancel.", "At Ta and Cu, a coarser mesh of k-points may change the gradient by up to a quarter, or by 0.04 × 10²¹ V/m² where it is small.", "We haven't compared a gradient at Pt1, Pt2 and Pt3 with measurement, so the known error doesn't cover it."]}, "run_times": {"this_property": ["r²SCAN single point with electric field gradients (8 atoms, 3,150 k-points): 85 s on 4 vCPUs (Intel Xeon).", "r²SCAN single point with electric field gradients on a coarser k-mesh as a check (8 atoms, 1,536 k-points): 32 s on 4 vCPUs (Intel Xeon).", "r²SCAN single point (8 atoms, 810 k-points): 24 s on 4 vCPUs (AMD EPYC).", "Together these used 9.4 vCPU-minutes."]}}